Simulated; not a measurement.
{"material": "amorphous Ge₃₅Se₆₅", "family": "infrared chalcogenide glasses", "design": {"base": "Se", "second": "Ge", "second_percent": 35, "third": null, "third_percent": 0, "fourth": null, "fourth_percent": 0}, "nominal_atomic_percent": {"Ge": 35.0, "Se": 65.0}, "method": "One cell of this glass, which learned potentials quenched from the melt and DFT then relaxed. One cell's values scatter about the glass's. The melts were cooled under a load, which was chosen to bring six trial glasses near their measured densities. So fast a quench leaves more disorder than a real glass has, and the composition may really crystallise or unmix. VASP then calculated the cells in r²SCAN+rVV10 at one k-point, without spin. A cell counts as relaxed if no force is over 0.15 eV/Å. A learned potential proposes how the ions follow a strain or a field, and directions in which it slides are pinned. That can leave one cell's modulus a fifth too high. The moduli are Voigt's averages, an upper bound. Neighbours are counted within 0.4 Å of the sum of their covalent radii but not across four-membered rings, and their means are over the atoms. The mean bond length averages each kind of bond's median. The formation energy is from the elements' crystals and molecules, whose runs had their own cutoff and k-meshes, with no correction. The electrons' responses are plain r²SCAN's. The spectrum is of independent electrons on a finer mesh, with the empty bands raised by HSE06's shift. Tauc's line is fitted where α is 100,000 to 400,000 per cm. The index is at 1550 nm, from that spectrum alone. The index leaves out the defects' absorption, below the Tauc gap or under 0.25 eV in r²SCAN. A nearly gapless cell's index can be a fifth from the others'.", "check_against_measurements": {"summary": "Against measurements on chalcogenide films and glasses, this method's mean error, and its root-mean-square error in a change, were: density 3% low and 4% (32 cases, and 1 with no value); Young's modulus 14% low and 20% (32 cases); index 7% high and 11% (18 cases); dielectric constant κ 4% high and 24% (8 cases, and 2 with no value); Tauc gap 22% low and 29% (27 cases). Over amorphous materials of all sorts, they were 1% high and 2% for 50 bond lengths, and 1% high and 13% for 53 coordination numbers. Between like materials the Tauc gap did no better than predicting no change. There were too few cases to judge dielectric constant κ. No formation energy or thermal conductivity was compared.", "properties": {"density": {"bar": "met", "least_change_taken_as_resolved": "10%"}, "Young's modulus": {"bar": "missed, with an error in a change of 20%, against a bar of 13% and 44% for predicting no change", "least_change_taken_as_resolved": "22%"}, "refractive index": {"bar": "missed, with an error in a change of 11%, against a bar of 3.5% and 22% for predicting no change", "least_change_taken_as_resolved": "13%"}, "mean bond length": {"bar": "missed, with an error in a change of 2.7% among films, against a bar of 2% and 22% for predicting no change", "least_change_taken_as_resolved": "4%"}, "mean coordination number": {"bar": "missed, with an error in a change of 13% (15% among films), against a bar of 10% and 69% for predicting no change", "least_change_taken_as_resolved": "17%"}}, "failed": {"Tauc gap, between like materials": "an error in a change of 29%, against a bar of 9% and 24% for predicting no change"}}, "atoms_in_the_cell": {"Ge": 35, "Se": 65}, "density_g_per_cm3": 4.111, "youngs_modulus_gpa": 14.265, "mean_coordination": 2.68, "mean_bond_length_angstrom": 2.385, "formation_energy_ev_per_atom": -0.19, "bulk_modulus_gpa": 10.691, "shear_modulus_gpa": 5.583, "failures": [], "structure_from_the_learned_potential": {"cubic_cell_side_angstrom": 14.585, "positions_angstrom": {"Ge": [[6.57, 11.226, 10.106], [14.069, 14.042, 13.719], [8.84, 0.036, 0.431], [3.344, 4.936, 9.091], [4.683, 13.116, 0.117], [5.121, 0.285, 6.392], [11.426, 9.125, 11.844], [11.541, 6.381, 14.138], [6.803, 0.148, 9.145], [7.67, 6.049, 3.027], [4.243, 5.759, 2.828], [5.77, 3.525, 14.163], [9.274, 5.827, 6.422], [7.999, 11.991, 1.849], [6.772, 3.588, 8.273], [0.466, 8.647, 4.978], [7.416, 8.971, 7.276], [12.873, 12.573, 11.271], [6.993, 6.651, 10.087], [9.844, 9.298, 0.501], [6.126, 0.428, 2.862], [7.941, 2.219, 12.267], [10.346, 3.664, 4.332], [12.837, 0.989, 4.829], [13.822, 11.014, 6.517], [14.458, 4.818, 8.863], [4.055, 10.859, 12.777], [2.699, 7.67, 11.519], [5.369, 11.853, 6.866], [2.2, 5.523, 5.695], [12.879, 13.599, 7.938], [11.896, 7.795, 3.329], [3.251, 6.112, 14.031], [14.056, 0.572, 1.987], [12.057, 5.772, 10.66]], "Se": [[14.366, 7.54, 3.056], [4.777, 7.158, 12.542], [14.221, 2.415, 3.519], [8.065, 4.302, 4.936], [3.944, 4.425, 6.872], [13.148, 1.492, 14.581], [6.195, 10.119, 5.552], [8.236, 2.014, 9.734], [5.7, 6.763, 4.357], [4.494, 11.402, 8.988], [9.738, 10.415, 12.942], [4.123, 0.319, 1.567], [5.983, 4.26, 1.96], [7.37, 13.332, 10.906], [2.146, 9.992, 11.7], [3.445, 3.77, 13.922], [11.758, 12.202, 6.377], [5.791, 7.604, 8.179], [0.21, 12.231, 8.326], [10.546, 3.952, 1.954], [14.091, 6.835, 10.072], [6.657, 12.815, 3.621], [11.55, 13.994, 9.863], [1.236, 6.398, 12.876], [5.444, 1.865, 4.677], [6.207, 10.012, 12.078], [7.153, 12.939, 14.358], [3.475, 7.426, 1.386], [13.477, 8.693, 6.767], [5.44, 4.491, 10.235], [4.645, 1.058, 8.612], [10.363, 7.467, 10.467], [9.854, 1.059, 13.144], [0.701, 10.997, 4.662], [12.944, 8.121, 13.362], [10.472, 1.407, 4.935], [9.164, 8.12, 5.881], [2.627, 7.856, 5.612], [8.433, 10.493, 8.82], [5.908, 1.356, 13.134], [12.237, 12.537, 13.54], [7.675, 4.481, 13.062], [7.821, 9.678, 1.757], [4.165, 10.86, 0.604], [11.744, 9.761, 1.748], [8.76, 5.194, 8.679], [3.852, 13.226, 12.502], [13.027, 13.636, 3.5], [0.023, 4.961, 6.457], [12.282, 3.896, 9.191], [11.755, 4.538, 12.685], [7.932, 1.677, 1.874], [11.464, 5.217, 5.715], [7.217, 13.652, 6.97], [2.666, 7.228, 9.182], [1.054, 13.711, 0.891], [13.725, 1.047, 7.019], [12.308, 5.592, 1.74], [2.434, 4.437, 3.583], [0.39, 13.709, 11.553], [9.311, 7.052, 14.516], [3.704, 13.104, 5.737], [10.113, 13.032, 1.658], [1.607, 3.515, 9.866], [12.83, 10.367, 10.358]]}}, "structure_relaxed_by_dft": {"cubic_cell_side_angstrom": 14.582, "positions_angstrom": {"Ge": [[6.54, 11.293, 10.0], [14.118, 14.007, 13.657], [8.885, 0.104, 0.373], [3.345, 4.893, 9.331], [4.723, 13.199, 0.064], [5.126, 0.147, 6.291], [11.35, 9.191, 11.699], [11.36, 6.406, 13.996], [7.028, 0.11, 8.804], [7.931, 6.501, 3.907], [4.493, 5.615, 3.057], [5.735, 3.54, 14.477], [10.053, 5.84, 6.794], [7.993, 11.993, 1.765], [7.009, 3.703, 8.183], [0.319, 8.54, 5.02], [7.282, 8.772, 7.226], [12.881, 12.582, 11.199], [7.018, 6.398, 10.435], [9.844, 9.365, 0.367], [6.109, 0.335, 2.866], [7.723, 2.39, 12.027], [10.327, 3.711, 4.133], [12.828, 1.079, 4.726], [13.726, 11.041, 6.465], [14.477, 4.86, 8.94], [4.068, 10.953, 12.684], [2.72, 7.738, 11.715], [5.215, 11.699, 6.798], [2.239, 5.516, 5.832], [12.835, 13.706, 7.874], [11.721, 7.702, 3.174], [3.329, 6.241, 14.324], [14.165, 0.596, 1.942], [11.954, 5.832, 10.59]], "Se": [[14.224, 7.464, 3.073], [4.796, 7.289, 12.763], [14.223, 2.499, 3.414], [8.37, 4.383, 5.382], [3.901, 4.429, 7.078], [13.213, 1.465, 14.539], [5.797, 9.796, 5.596], [8.616, 1.707, 8.441], [5.648, 6.594, 4.859], [4.41, 11.389, 8.979], [9.724, 10.538, 12.815], [4.076, 0.272, 1.63], [6.177, 4.156, 2.226], [7.472, 13.389, 10.696], [2.132, 10.064, 11.675], [3.399, 3.907, 14.298], [11.706, 12.319, 6.297], [5.96, 7.202, 8.253], [0.188, 12.328, 8.194], [10.121, 4.166, 1.754], [14.096, 6.809, 10.258], [6.495, 12.633, 3.471], [11.58, 14.083, 9.852], [1.271, 6.603, 13.213], [5.519, 1.793, 4.677], [6.178, 10.036, 11.959], [7.17, 12.997, 14.294], [3.834, 7.432, 1.708], [13.313, 8.733, 6.816], [5.339, 4.333, 10.466], [4.797, 0.946, 8.498], [10.296, 7.566, 10.281], [9.746, 1.193, 13.158], [0.607, 10.883, 4.616], [12.831, 8.101, 13.207], [10.485, 1.384, 4.527], [9.02, 8.115, 5.691], [2.506, 7.878, 5.68], [8.303, 10.451, 8.627], [5.818, 1.466, 13.373], [12.27, 12.518, 13.478], [7.481, 4.563, 13.315], [7.852, 9.683, 1.677], [4.19, 10.928, 0.505], [11.787, 9.714, 1.584], [8.75, 4.911, 9.377], [3.935, 13.332, 12.428], [13.202, 13.663, 3.505], [0.039, 5.019, 6.561], [12.222, 4.029, 9.047], [11.46, 4.562, 12.548], [7.95, 1.551, 1.994], [11.903, 5.115, 5.019], [7.112, 13.322, 6.759], [2.671, 7.205, 9.403], [1.1, 13.652, 0.84], [13.568, 1.208, 6.984], [12.094, 5.528, 1.591], [2.559, 4.401, 3.749], [0.433, 13.641, 11.475], [9.172, 7.164, 14.366], [3.618, 13.025, 5.627], [10.11, 13.009, 1.598], [1.537, 3.498, 10.009], [12.816, 10.394, 10.25]]}}, "run_times": ["melt and quench on a learned NEP in LAMMPS, and an anneal on PET-MAD-S 1.6, 6 runs (100 atoms): 713 to 1,383 s each on 4 vCPUs (AMD EPYC, Intel Xeon).", "r²SCAN+rVV10 relaxation in VASP, 6 runs (100 atoms): 389 to 2,825 s each on 16 vCPUs (AMD EPYC, Intel Xeon).", "r²SCAN response to a field in VASP, 4 runs (100 atoms): 1,396 to 2,297 s each on 16 vCPUs (AMD EPYC).", "r²SCAN+rVV10 force constants in VASP, 4 runs (100 atoms): 418 to 488 s each on 16 vCPUs (AMD EPYC, Intel Xeon).", "r²SCAN+rVV10 elastic constants in VASP, 6 runs (100 atoms): 781 to 1,011 s each on 16 vCPUs (AMD EPYC, Intel Xeon).", "HSE06 levels in VASP, 4 runs (100 atoms): 139 to 210 s each on 16 vCPUs (AMD EPYC, Intel Xeon).", "r²SCAN optical spectrum in VASP, 4 runs (100 atoms): 366 to 671 s each on 16 vCPUs (AMD EPYC, Intel Xeon)."]}